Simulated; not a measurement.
{"formula": "Ti2Co2RhIrSi2", "space_group": "P-4m2", "property": "relaxed structure and formation energy", "method": {"name": "r²SCAN", "program": "our DFT code", "known_error": "On magnetic metals in our tests, it missed measured formation enthalpies by 0.08 eV per atom and volumes by 2% on average. Its competing phases and elements may have used any of our builds. Put on one zero, their energies agreed within 0.13 meV per atom in nine of ten, but about one magnetic run in fifty ended in another state."}, "notes": ["A learned potential took the relaxation's first steps, and DFT finished it. No distortion of lower symmetry was looked for, except any that an order of spins or orbitals brings, so the crystal may be unstable against one.", "The values with spin–orbit coupling rest on a further run, with no atom moved and the spins started along c. All the others leave it out.", "The hull is built from a list of measured and predicted phases of these elements, in the same method. Most of those were relaxed by a learned potential and then loosely by DFT, which in a few left the potential's cell as it was.", "In our tests the cohesive energies of 22 transition metals missed by 0.4 eV per atom on average, and a compound carries its elements' errors in proportion.", "A label such as Co1 counts that element's sites, in the structure's order.", "Our list of phases has no other structure of this formula, so none was compared.", "r²SCAN puts the magnetic metals Cr, Fe and Co too low in energy beside many of their compounds, so one that has been made can seem unstable, most of all where that element is among its competing phases. In our tests, the formation energies of CoSb, Co₂P, Zr₂Co, HfCo₂, FeGe, FeSi and Cr₃Si lay about 0.1 to 0.2 eV per atom above measured ones, but those of Pt's alloys with Cr or Fe (CrPt₃, FePt, FePt₃ and Fe₃Pt) lay about as far below.", "Its two gaps alone don't show whether spin–orbit coupling has inverted the bands.", "r²SCAN can give a metal moments that are too large, or that the real one lacks, and can choose the wrong order."], "caution": "Some of these results are doubtful; see the notes after them.", "structure": {"cell": {"a": 4.186, "c": 5.919}, "sites": [["Ti", "2g", 0, 0.5, 0.2482], ["Co", "1a", 0, 0, 0], ["Co", "1c", 0.5, 0.5, 0.5], ["Rh", "1b", 0.5, 0.5, 0], ["Ir", "1d", 0, 0, 0.5], ["Si", "2g", 0, 0.5, 0.7509]], "relaxed_in": "r²SCAN", "before_relaxation": {"source": "a calculated one from the Open Quantum Materials Database", "space_group": "P-4m2", "cell": {"a": 4.198, "c": 5.938}, "sites": [["Ti", "2g", 0, 0.5, 0.2479], ["Co", "1a", 0, 0, 0], ["Co", "1c", 0.5, 0.5, 0.5], ["Rh", "1b", 0.5, 0.5, 0], ["Ir", "1d", 0, 0, 0.5], ["Si", "2g", 0, 0.5, 0.7508]]}}, "values": {"formation_energy_eV_per_atom": -0.787, "energy_above_hull_meV_per_atom": 44, "cohesive_energy_eV_per_atom": 5.88, "band_gap_eV": 0.0, "states_at_fermi_level_per_eV_per_atom": 0.03, "unenhanced_sommerfeld_coefficient_mJ_per_K2_per_mol_of_atoms": 0.08, "density_g_per_cm3": 9.04, "volume_Å3_per_atom": 12.97, "magnetic_order": "ferromagnetic", "kind_of_order_is_decided_in_this_method": true, "net_moment_μB_per_formula_unit": 4.0, "formation_energy_with_spin_orbit_eV_per_atom": -0.783, "band_gap_with_spin_orbit_eV": 0.07, "dimensions_of_bonding": 3, "is_polar": false, "nearest_neighbours_Å": {"Co–Si": 2.56, "Ti–Co": 2.56, "Ti–Rh": 2.56, "Ir–Si": 2.57}, "neighbours": {"Ti": "4 Co (2 at 2.56 and 2 at 2.57 Å), 2 Rh at 2.56 Å, 2 Ir at 2.57 Å and 6 Si (1 at 2.94, 4 at 2.96 and 1 at 2.98 Å)", "Co1": "4 Ti at 2.56 Å, 4 Si at 2.56 Å, 2 Ir at 2.96 Å and 4 Rh at 2.96 Å", "Co2": "4 Si at 2.57 Å, 4 Ti at 2.57 Å, 2 Rh at 2.96 Å and 4 Ir at 2.96 Å", "Rh": "4 Ti at 2.56 Å, 4 Si at 2.56 Å and 6 Co at 2.96 Å", "Ir": "4 Si at 2.57 Å, 4 Ti at 2.57 Å and 6 Co at 2.96 Å", "Si": "4 Co (2 at 2.56 and 2 at 2.57 Å), 2 Rh at 2.56 Å, 2 Ir at 2.57 Å and 6 Ti (1 at 2.94, 4 at 2.96 and 1 at 2.98 Å)"}, "lowest_mixture_of_other_formulas": [{"formula": "Co2TiSi", "space_group": "Fm-3m", "share_of_atoms": 0.5, "formation_energy_eV_per_atom": -0.685, "structure_is_from": "the Materials Project"}, {"formula": "TiIrSi", "space_group": "Pnma", "share_of_atoms": 0.208, "formation_energy_eV_per_atom": -1.068, "structure_is_from": "the Materials Project"}, {"formula": "Ti2Rh5Si", "space_group": "Pbam", "share_of_atoms": 0.133, "formation_energy_eV_per_atom": -0.942, "structure_is_from": "Alexandria"}, {"formula": "Ti2Ir5Si", "space_group": "Pbam", "share_of_atoms": 0.089, "formation_energy_eV_per_atom": -0.914, "structure_is_from": "Alexandria"}, {"formula": "Rh3Si2", "space_group": "P-3m1", "share_of_atoms": 0.069, "formation_energy_eV_per_atom": -0.858, "structure_is_from": "the Materials Project"}], "energy_above_that_mixture_meV_per_atom": 44}, "repeats": [{"of": "relaxation and ground state", "report": ["VASP relaxed Ti₂Co₂RhIrSi₂ again in r²SCAN, from our DFT code's structure but with its own starting spins, with VASP's own PAW files and energies of the elements. Our DFT code's values are in brackets.", "It has space group P-4m2, with a = 4.185 Å (4.186 Å), c = 5.919 Å (5.919 Å), and no atom shifted by more than 0.001 Å within the cell.", "Formation energy: −0.789 eV per atom (−0.787).", "Volume: 12.96 Å³ per atom (12.97).", "Gap: 0.05 eV (0.00).", "Net moment: 4.00 μB per formula unit (4.00).", "Largest site moment: 1.64 μB (1.64).", "Magnetism: ferromagnetic, with a net moment of 4.00 μB per formula unit (μ₀M = 0.450 T). The moments within atomic spheres, whose radii are about 0.4 of each atom's shortest bond and so grow with it, are Ti 0.11, Co1 1.62, Co2 1.64, Rh 0.30, Ir 0.23, Si 0.04 μB.", "This is the lowest state found from 11 collinear starts. On the structure relaxed from parallel spins, rougher runs with fewer k-points give the states these energies in meV per Co, by the share of pairs that are opposed: parallel, 0; 1/4 of Co1–Co1 at 4.19 Å, 1/4 of Co1–Co2 at 4.19 Å and 1/4 of Co2–Co2 at 4.19 Å, +18.9; none of Co1–Co1 at 4.19 Å, half of Co1–Co2 at 4.19 Å and none of Co2–Co2 at 4.19 Å, +26; all of Co1–Co1 at 4.19 Å, half of Co1–Co2 at 4.19 Å and none of Co2–Co2 at 4.19 Å, +34. With each relaxed and with the full k-points, the best other state of short period (half of Co1–Co1 at 4.19 Å, half of Co1–Co2 at 4.19 Å and half of Co2–Co2 at 4.19 Å) lies 33 meV per Co higher. An order that turns over less often, as with two layers up and two down, or unevenly, as with one spin in four, lies closer to parallel spins, at +18.9 meV per Co in the rougher runs, but isn't counted as the best other state. At least one more order whose period is longer than the shortest in its direction lies closer too, and isn't counted either. The list leaves out further states, from +32 up."], "run_times": {"this_calculation": ["The learned potential PET-OMat, finite-difference Hessian to precondition DFT's relaxation, 2 runs: 10 s (8 atoms) and 12 s (16 atoms) on 4 vCPUs (AMD EPYC)."]}}], "notes_on_the_results": {"notes": ["The states at the Fermi level are averaged over about 0.1 eV. Its bands overlap so little that this average may be what gives it most of them, so they and the Sommerfeld coefficient are only rough.", "The formation energy is relative to ω-Ti (lower in r²SCAN than its usual form), ferromagnetic fcc Co (lower in r²SCAN than its usual form), fcc Rh, fcc Ir and diamond Si.", "Any gap is under 0.05 eV, as the valence and conduction bands touch or nearly do."]}, "run_times": {"relaxation_and_ground_state": ["The learned potential PET-OMat, first guess at the structure, which DFT may not use (8 atoms): 13 s on 4 vCPUs (AMD EPYC).", "Our DFT code, r²SCAN single point, 9 runs (8 atoms): from 9 s (490 k-points, light settings) to 30 s (864 k-points, spin-polarised) on 4 vCPUs (AMD EPYC), summing to 2.4 min.", "Our DFT code, r²SCAN single point, 10 runs (spin-polarised): from 15 s (16 atoms, 256 k-points, light settings) to 2.0 min (32 atoms, 216 k-points) on 16 vCPUs (AMD EPYC), summing to 6.3 min.", "Our DFT code, r²SCAN relaxation, 4 runs (spin-polarised): from 13 s (8 atoms, 392 k-points, 3 steps) to 44 s (32 atoms, 60 k-points, 4 steps) on 16 vCPUs (AMD EPYC), summing to 1.8 min.", "Our DFT code, r²SCAN single point with band energies, 2 runs (8 atoms, 864 k-points, spin-polarised): 22 s (bands at 208 k-points) and 29 s (bands at 606 k-points) on 16 vCPUs (AMD EPYC).", "Our DFT code, r²SCAN single point with band energies, 3 runs (8 atoms, 864 k-points, spin-polarised): from 41 s (bands at 9 k-points) to 47 s (bands at 28 k-points) on 4 vCPUs (AMD EPYC), summing to 2.2 min.", "Our DFT code, r²SCAN single point with density of states (8 atoms, 245 k-points, 1,960-point k-mesh for the density of states, spin-polarised): 21 s on 16 vCPUs (AMD EPYC).", "Our DFT code, r²SCAN+SOC single point with density of states (8 atoms, 245 k-points, 1,960-point k-mesh for the density of states): 91 s on 16 vCPUs (AMD EPYC).", "Our DFT code, r²SCAN+SOC single point with band energies, 2 runs (8 atoms, 245 k-points): 13 s (with a search for the band edges over many further k-points) and 14 s (bands at 15 k-points) on 16 vCPUs (AMD EPYC).", "Together these used 3.3 vCPU-hours."]}}